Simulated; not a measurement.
{"formula": "K2ZnSnTe4", "space_group": "I-42m", "property": "effective masses", "method": {"name": "r²SCAN+rVV10 without spin–orbit coupling or phonons, as the bare bands' conductivity masses, averaged over each edge's carriers at 300 K", "program": "The DFT code and BoltzTraP2 26.3.1", "known_error": "In our tests against HSE06 with spin–orbit coupling, r²SCAN's mean masses were 8% off for the electrons of 12 semiconductors and 13% off for the holes of nine, which were mostly too light."}, "notes": ["A carrier's mass is the harmonic mean over directions.", "The distance to the next band is the least at one k-point, among the states within 0.1 eV of the edge.", "Spin–orbit coupling on its heavy atoms can change the masses markedly.", "Coordinates of k are in the reciprocal axes of the conventional cell.", "The remaining notes are on the crystal's structure and ground state.", "Without spin–orbit coupling, a narrow gap in r²SCAN+rVV10 of a compound of Sb, Te, Hg or Tl can be too wide as well as too narrow.", "With spin–orbit coupling a gap in r²SCAN+rVV10 is usually too narrow, so it needn't be nearer the real one than the gap without."], "values": {"electron_mass_mₑ": 0.32, "electron_density_of_states_mass_mₑ": 0.31, "effective_density_of_conduction_states_at_300_K_per_cm3": 4.3e+18, "conduction_bottom_at": "zone-boundary point k = (1, 0, 0)", "distance_to_the_next_conduction_band_eV": 2.41, "hole_mass_mₑ": 0.68, "hole_masses_by_direction_mₑ": {"in the ab plane": 0.59, "along c": 1.0}, "hole_density_of_states_mass_mₑ": 1.9, "effective_density_of_valence_states_at_300_K_per_cm3": 6.8e+19, "valence_top_at": "near k = (0.24, 0.24, 0)", "distance_to_the_next_valence_band_eV": 0.05}, "structure": {"cell": {"a": 8.568, "c": 7.097}, "sites": [["K", "4c", 0, 0.5, 0], ["Zn", "2a", 0, 0, 0], ["Sn", "2b", 0, 0, 0.5], ["Te", "8i", 0.1721, 0.1721, 0.2429]], "relaxed_in": "r²SCAN+rVV10", "starting_structure": "a calculated one, made by putting other elements into a structure from the Materials Project or the Crystallography Open Database and relaxing it with the learned potential PET-OMat"}, "ground_state": {"method": "r²SCAN+rVV10", "program": "dft", "energy_above_hull_meV_per_atom": 0, "magnetic_order": "none"}, "run_times": {"this_property": ["r²SCAN+rVV10 single point with band energies, 2 runs (8 atoms, 5×5×5 k-mesh): 18 s (bands at 1 k-point) and 23 s (bands at 27 k-points) on 4 vCPUs (Intel Xeon).", "r²SCAN+rVV10 single point with band energies, 5 runs (8 atoms, 5×5×5 k-mesh): from 11 s (bands at 251 k-points) to 37 s (bands at 248 k-points) on 16 vCPUs, summing to 92 s.", "BoltzTraP2, band interpolation and Boltzmann transport (8 atoms, 4 bands, 624 irreducible k-points): 12 s on 4 vCPUs (AMD EPYC).", "Together these used 28 vCPU-minutes."]}}